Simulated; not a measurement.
{"formula": "ScCo4Cu", "space_group": "F-43m", "property": "optical response and colour of a metal", "method": {"name": "r²SCAN", "program": "dft", "known_error": "In our tests on 21 metals, its reflectance near 633 nm missed the measured one by 4 percentage points in the median, but by 19 to 28 in copper, TiN and AuAl₂, and in an earlier test by 38 in VN."}, "notes": ["The spectrum is that of independent particles, without local fields or spin–orbit coupling. The free electrons' damping isn't calculated, but taken as 0.1 eV. The transitions between bands are smeared by 0.1 eV, and their lifetimes, which would smooth peaks and dips, are left out.", "A reflectance is a flat surface's at normal incidence, and the colour is that of its mirror reflection in daylight. They and ε are means over polarisations. The film is free-standing and has that mean ε, and the sunlight is AM1.5G. The sphere is far smaller than the wavelength, and a value for a range is a mean over photon energy.", "These are the figures of the magnetic order that is given, and can change much with that order. The plasma energy and colour can be far off if the moments are false.", "The lowest plasmon is taken as the first energy at which ε₁ rises through zero with an ε₂ under 2, or under 5 if that zero is sharp. The strongest peak of energy loss can lie far higher. Over 8 eV ε₁ often grazes zero, so the plasmon can be many eV wide, and another zero could have counted. Its energy hasn't been tested against measurement.", "The remaining notes are on the crystal's structure and ground state.", "r²SCAN puts the magnetic metals Cr, Fe and Co too low in energy beside many of their compounds, so one that has been made can seem unstable, most of all where that element is among its competing phases.", "r²SCAN can give a metal moments that are too large, or that the real one lacks, and can choose the wrong order."], "structure": {"cell": {"a": 6.726}, "sites": [["Sc", "4a", 0, 0, 0], ["Co", "16e", 0.625, 0.625, 0.625], ["Cu", "4c", 0.25, 0.25, 0.25]], "relaxed_in": "r²SCAN", "starting_structure": "a calculated one from the Alexandria database"}, "values": {"unscreened_plasma_energy_of_free_electrons_eV": 4.44, "lowest_plasmon_eV": 11.07, "interband_onset_eV": null, "reflectance_percent": {"450 nm": 53, "550 nm": 61, "633 nm": 66, "650 nm": 68}, "permittivity_at_633_nm": {"ε1": -11, "ε2": 19}, "interband_ε2": {"0.5 eV": 61, "0.75 eV": 57, "1 eV": 58, "1.25 eV": 44, "1.5 eV": 41, "2 eV": 19, "3 eV": 14, "5 eV": 8.6}, "plasmonic_quality_−ε1/ε2_at_633_nm": 0.56, "colour_CIELAB": {"L*": 82, "a*": 2, "b*": 6, "C*": 6}, "sunlight_absorbed_by_an_opaque_piece_percent": 35, "daylight_through_a_10_nm_film_percent": 24, "absorption_of_a_small_sphere_in_water_um2_per_um3": {"400 to 700 nm": 16, "700 to 1350 nm": 3.4}, "mean_interband_ε2_from_800_to_2500_nm": 51}, "ground_state": {"method": "r²SCAN", "program": "dft", "energy_above_hull_meV_per_atom": 71, "magnetic_order": "ferromagnetic"}, "notes_on_the_results": {"notes": ["The mean ε₁ first rises through zero at 0.73 eV, but with an ε₂ of 61 that is too damped to count as a plasmon. The lowest zero that is sharp, or has little loss, is the plasmon at 11.07 eV.", "Up to 8 eV, the mean ε₂ of the transitions between bands has a local peak of 8.9 at 4.9 eV. It is already over 1 at 0.3 eV, the lowest energy that is looked at, so no onset is given. A clear window, in which it stays under 1 just above the plasmon, is looked for only where the plasmon lies under 5 eV.", "The absorption of a small sphere of it in water has no strong, clear peak between 0.5 and 5 eV, but rises to 62 μm² per μm³ by 5 eV. The sphere's plasmon needs ε₁ near −3.5 and a small ε₂."]}, "run_times": {"this_property": ["r²SCAN single point with independent-particle optics (6 atoms, 11×11×11 k-mesh, 103 bands, k·p interpolation between the k-points, spin-polarised): 61 s on 4 vCPUs (AMD EPYC)."]}}